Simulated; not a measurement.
{"formula": "MnFe6Ge6", "space_group": "P6/mmm", "property": "magnetic ground state among collinear orders", "method": {"name": "r²SCAN", "program": "dft", "known_error": "On metals of V to Ni other than oxides and halides in our tests, it told rightly whether a magnet has a net moment or is an antiferromagnet in 82 of 96, made strong magnets' net moments 14% too large on average, and gave moments to 13 of 22 that have no magnetic order. Its competing phases and elements may have used one too. Put on one zero, their energies agreed within 0.13 meV per atom in nine of ten, but about one magnetic run in fifty ended in another state."}, "notes": ["The moments are spins alone, and a site's is that within a sphere whose radius is about 0.4 of its atom's shortest bond.", "A label such as Ge1 counts that element's sites, in the structure's order.", "Moments that are too large can reverse the polarisation's sign, as they do in iron.", "r²SCAN puts the magnetic metals Cr, Fe and Co too low in energy beside many of their compounds, so one that has been made can seem unstable, most of all where that element is among its competing phases.", "In our tests r²SCAN made most magnetic metals' net moments too large, a few by over half. A weak moment can be several times too large, and even a large one may not be real."], "caution": "Some of these results are doubtful; see the notes after them.", "structure": {"cell": {"a": 5.012, "c": 8.121}, "sites": [["Mn", "1a", 0, 0, 0], ["Fe", "6i", 0.5, 0, 0.2484], ["Ge", "2c", "1/3", "2/3", 0], ["Ge", "2d", "1/3", "2/3", 0.5], ["Ge", "2e", 0, 0, 0.3383]], "relaxed_in": "r²SCAN", "starting_structure": "a calculated one, made by putting other elements into a structure from the Materials Project or the Crystallography Open Database and relaxing it with the learned potential PET-OMat"}, "values": {"magnetic_order": "ferromagnetic", "kind_of_order_is_decided_in_this_method": true, "net_moment_μB_per_formula_unit": 17.1, "magnetisation_T": 1.13, "site_moments_μB": {"Mn": 3.96, "Fe": 2.38, "Ge1": -0.08, "Ge2": -0.07, "Ge3": -0.12}, "spin_polarisation_at_fermi_level_percent": -13, "list_of_orders": [{"order": "parallel spins", "energy_meV_per_magnetic_atom": 0}, {"order": "spins opposed in none of the Fe–Fe pairs at 2.51 Å, none of the Fe–Mn pairs at 3.22 Å and all of the Fe–Fe pairs at 4.09 Å", "energy_meV_per_magnetic_atom": 9.4}, {"order": "spins opposed in none of the Fe–Fe pairs at 2.51 Å, half of the Fe–Mn pairs at 3.22 Å and all of the Fe–Fe pairs at 4.09 Å", "energy_meV_per_magnetic_atom": 23}, {"order": "Fe opposed to Mn (spins opposed in none of the Fe–Fe pairs at 2.51 Å, all of the Fe–Mn pairs at 3.22 Å and none of the Fe–Fe pairs at 4.09 Å)", "energy_meV_per_magnetic_atom": 96}]}, "ground_state": {"method": "r²SCAN", "program": "dft", "energy_above_hull_meV_per_atom": 37}, "notes_on_the_results": {"notes": ["By their coarse meshes of k-points, the list's energies can be several meV off.", "The polarisation is averaged over about 0.1 eV, and is negative since it favours the minority spin.", "This is the lowest state found from 15 collinear starts. The list's distances and energies, per Mn or Fe atom, are from rougher runs with fewer k-points, on the structure relaxed from parallel spins. With the two compared states relaxed and with the full k-points, the best other state lies 7.2 meV per Mn or Fe atom higher. The list leaves out further states, from +94 up."]}}